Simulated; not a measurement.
{"formula": "Ca3Ni4Al7", "space_group": "C2/m", "property": "relaxed structure and formation energy", "method": {"name": "r²SCAN", "program": "dft", "known_error": "On alloys and other crystals with few anions or none in our tests, it missed measured formation enthalpies by 0.05 eV per atom and volumes by 1.5% on average. Its competing phases and elements may have used any of our builds. Put on one zero, their energies agreed within 0.13 meV per atom in nine of ten, but about one magnetic run in fifty ended in another state."}, "notes": ["A learned potential took the relaxation's first steps, and DFT finished it. No distortion of lower symmetry was looked for, except any that an order of spins or orbitals brings, so the crystal may be unstable against one.", "The hull is built from a list of measured and predicted phases of these elements, in the same method. Most of those were relaxed by a learned potential and then loosely by DFT, which in a few left the potential's cell as it was.", "In our tests the cohesive energies of 22 transition metals missed by 0.4 eV per atom on average, and a compound carries its elements' errors in proportion.", "The states at the Fermi level are averaged over about 0.1 eV.", "A label such as Ca1 counts that element's sites, in the structure's order.", "The formation energy is relative to fcc Ca, ferromagnetic fcc Ni and fcc Al.", "Our list of phases has no other structure of this formula, so none was compared."], "structure": {"cell": {"a": 15.016, "b": 4.144, "c": 9.344, "beta": 124.57}, "sites": [["Ca", "2a", 0, 0, 0], ["Ca", "4i", 0.3062, 0, 0.3021], ["Ni", "4i", 0.1099, 0, 0.8256], ["Ni", "4i", 0.3339, 0, 0.7083], ["Al", "2c", 0, 0, 0.5], ["Al", "4i", 0.1546, 0, 0.4173], ["Al", "4i", 0.3145, 0, 0.9808], ["Al", "4i", 0.4956, 0, 0.7121]], "relaxed_in": "r²SCAN", "before_relaxation": {"source": "a guess, made by putting other elements into a known structure and scaling its cell", "space_group": "C2/m", "cell": {"a": 15.247, "b": 4.223, "c": 9.236, "beta": 124.21}, "sites": [["Ca", "2a", 0, 0, 0], ["Ca", "4i", 0.3054, 0, 0.3007], ["Ni", "4i", 0.115, 0, 0.8351], ["Ni", "4i", 0.3394, 0, 0.7156], ["Al", "2c", 0, 0, 0.5], ["Al", "4i", 0.1562, 0, 0.4235], ["Al", "4i", 0.3169, 0, 0.975], ["Al", "4i", 0.497, 0, 0.7026]]}}, "values": {"formation_energy_eV_per_atom": -0.412, "energy_above_hull_meV_per_atom": 113, "cohesive_energy_eV_per_atom": 3.98, "band_gap_eV": 0.0, "states_at_fermi_level_per_eV_per_atom": 0.41, "unenhanced_sommerfeld_coefficient_mJ_per_K2_per_mol_of_atoms": 0.98, "density_g_per_cm3": 3.77, "volume_Å3_per_atom": 17.1, "magnetic_order": "none", "dimensions_of_bonding": 3, "is_polar": false, "nearest_neighbours_Å": {"Ni–Al": 2.41, "Ca–Ni": 2.9}, "neighbours": {"Ca1": "6 Ni (2 at 2.90 and 4 at 3.20 Å) and 10 Al (2 at 3.21, 4 at 3.37 and 4 at 3.39 Å)", "Ca2": "4 Ni (2 at 2.92 and 2 at 3.00 Å) and 10 Al at 3.02 to 3.23 Å", "Ni1": "6 Al (3 at 2.51 and 3 at 2.55 Å) and 3 Ca (1 at 2.90 and 2 at 3.00 Å)", "Ni2": "5 Al at 2.41 to 2.72 Å and 4 Ca (2 at 2.92 and 2 at 3.20 Å)", "Al1": "2 Ni at 2.51 Å (180° apart), 6 Al (2 at 2.83 and 4 at 2.89 Å) and 4 Ca at 3.17 Å [distorted cuboctahedron]", "Al2 and Al4": "3 Ni at 2.41 to 2.52 Å, 5 Al at 2.66 to 3.14 Å and 4 Ca at 3.02 to 3.37 Å", "Al3": "4 Ni (3 at 2.55 and 1 at 2.72 Å), 3 Al (1 at 2.66 and 2 at 2.99 Å) and 5 Ca (2 at 3.02, 1 at 3.07 and 2 at 3.39 Å)"}, "shortest_distances_of_other_pairs_Å": {"Ca–Ca": 3.79, "Ni–Ni": 3.83}, "lowest_mixture_of_other_formulas": [{"formula": "CaNiAl2", "space_group": "Cmcm", "share_of_atoms": 0.857, "formation_energy_eV_per_atom": -0.5, "structure_is_by_analogy": true}, {"formula": "NiAl", "space_group": "Pm-3m", "share_of_atoms": 0.143, "formation_energy_eV_per_atom": -0.676, "structure_is_from": "the Materials Project"}], "energy_above_that_mixture_meV_per_atom": 113}, "notes_on_the_results": {"notes": ["No lower state came from starting with parallel or opposed spins."]}, "run_times": {"relaxation_and_ground_state": ["The learned potential PET-OMat, first guess at the structure, which DFT may not use (14 atoms): 13 s on 4 vCPUs (AMD EPYC).", "r²SCAN single point, 4 runs (14 atoms): from 11 s (135 k-points, light settings) to 18 s (48 k-points, spin-polarised) on 4 vCPUs (AMD EPYC), summing to 57 s.", "r²SCAN single point, 9 runs: from 9 s (14 atoms, 135 k-points, spin-polarised, light settings) to 21 s (28 atoms, 80 k-points, spin-polarised, light settings) on 16 vCPUs (AMD EPYC), summing to 1.9 min.", "r²SCAN relaxation, 2 runs (14 atoms): 13 s (160 k-points, 5 steps) and 20 s (400 k-points, 4 steps) on 16 vCPUs (AMD EPYC).", "r²SCAN single point with band energies (14 atoms, 200 k-points, bands at 264 k-points): 13 s on 16 vCPUs (AMD EPYC).", "Together these used 47 vCPU-minutes."]}}